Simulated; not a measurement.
{"formula": "NiCuAuZn", "space_group": "F-43m", "property": "optical response and colour of a metal", "method": {"name": "r²SCAN", "program": "dft", "known_error": "In our tests on 21 metals, its reflectance near 633 nm missed the measured one by 4 percentage points in the median, but by 19 to 28 in copper, TiN and AuAl₂, and in an earlier test by 38 in VN."}, "notes": ["The spectrum is that of independent particles, without local fields or spin–orbit coupling. The free electrons' damping isn't calculated, but taken as 0.1 eV. The transitions between bands are smeared by 0.1 eV, and their lifetimes, which would smooth peaks and dips, are left out.", "A reflectance is a flat surface's at normal incidence, and the colour is that of its mirror reflection in daylight. They and ε are means over polarisations. The film is free-standing and has that mean ε, and the sunlight is AM1.5G. The sphere is far smaller than the wavelength, and a value for a range is a mean over photon energy. The dip is the lowest clear local minimum from 390 to 750 nm, and its place is only rough.", "r²SCAN puts the filled d bands of Cu and Au too high, so any transitions from them begin too low, in a true metal by some tenths of an eV.", "The lowest plasmon is taken as the first energy at which ε₁ rises through zero with an ε₂ under 2, or under 5 if that zero is sharp."], "values": {"unscreened_plasma_energy_of_free_electrons_eV": 7.28, "lowest_plasmon_eV": null, "interband_onset_eV": null, "reflectance_percent": {"450 nm": 59, "550 nm": 60, "633 nm": 56, "650 nm": 55}, "permittivity_at_633_nm": {"ε1": -3.7, "ε2": 17}, "dip_in_reflectance": {"wavelength_nm": 650, "reflectance_percent": 55}, "interband_ε2": {"0.5 eV": 18, "0.75 eV": 5.4, "1 eV": 14, "1.25 eV": 15, "1.5 eV": 11, "2 eV": 17, "3 eV": 8.2, "5 eV": 5.5}, "plasmonic_quality_−ε1/ε2_at_633_nm": 0.22, "colour_CIELAB": {"L*": 81, "a*": -3, "b*": 0, "C*": 3}, "sunlight_absorbed_by_an_opaque_piece_percent": 31, "daylight_through_a_10_nm_film_percent": 25, "absorption_of_a_small_sphere_in_water_um2_per_um3": {"400 to 700 nm": 21, "700 to 1350 nm": 5.9}, "mean_interband_ε2_from_800_to_2500_nm": 11}, "structure": {"cell": {"a": 5.955}, "sites": [["Ni", "4a", 0, 0, 0], ["Cu", "4b", 0.5, 0.5, 0.5], ["Au", "4c", 0.25, 0.25, 0.25], ["Zn", "4d", 0.75, 0.75, 0.75]], "relaxed_in": "r²SCAN", "starting_structure": "a calculated one from the Open Quantum Materials Database"}, "ground_state": {"method": "r²SCAN", "program": "dft", "energy_above_hull_meV_per_atom": 85, "magnetic_order": "none"}, "notes_on_the_results": {"notes": ["The mean ε₁ first rises through zero at 4.92 eV, but with an ε₂ of 5.5 that is too damped to count as a plasmon. The mean ε has no plasmon up to 24 eV.", "Up to 8 eV, the mean ε₂ of the transitions between bands has local peaks of 16 at 1.2 eV, 17 at 2.1 eV and 6.8 at 5.7 eV. It is already over 1 at 0.3 eV, the lowest energy that is looked at, so no onset is given.", "The absorption of a small sphere of it in water has no strong, clear peak between 0.5 and 5 eV, but rises to 66 μm² per μm³ by 5 eV. The sphere's plasmon needs ε₁ near −3.5 and a small ε₂."]}, "run_times": {"this_property": ["r²SCAN single point with independent-particle optics (4 atoms, 10×10×10 k-mesh, 59 bands, k·p interpolation between the k-points): 41 s on 4 vCPUs (Intel Xeon)."]}}